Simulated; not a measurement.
{"material": "amorphous Hf₆₇Ga₂₇Zr₆ oxide", "nominal_atomic_percent": {"Ga": 9.42, "Hf": 23.39, "O": 65.1, "Zr": 2.09}, "how_its_cells_were_made": "The learned potential PET-MAD-S 1.6 cooled 6 melts of about 102 atoms (starting temperature 4100 to 4500 K) at 90 to 98 K/ps, with its pressure corrected to DFT's, to 45% of their starting temperature, and then to 300 K in a few ps. VASP, in r²SCAN+rVV10 without spin, then relaxed each glass's atoms and volume at 0 K. Springs kept the hot anions from pairing. So fast a quench leaves more disorder than a real glass has, and the composition may really crystallise or unmix.", "cell": "Number 1 of 6. One cell's values scatter about the glass's.", "atoms_in_the_cell": {"Ga": 10, "Hf": 24, "O": 67, "Zr": 2}, "structure": {"method": "A learned potential's quench, last relaxed in r²SCAN+rVV10 by our DFT code.", "cubic_cell_side_angstrom": 10.77, "positions_angstrom": {"Ga": [[4.21, 2.99, 8.61], [10.07, 7.93, 5.03], [7.7, 1.9, 6.27], [10.71, 2.05, 6.45], [1.98, 8.94, 10.07], [1.45, 6.91, 7.93], [6.24, 5.38, 8.09], [1.03, 1.49, 9.03], [4.96, 0.28, 6.43], [6.87, 2.41, 9.27]], "Hf": [[10.29, 1.43, 3.49], [4.69, 9.7, 2.6], [2.99, 1.69, 4.57], [4.17, 7.27, 5.21], [1.38, 4.91, 5.61], [4.56, 8.07, 8.28], [5.07, 3.81, 5.4], [4.6, 6.07, 0.15], [0.31, 4.07, 1.74], [7.5, 0.84, 0.94], [3.17, 4.93, 2.89], [1.77, 7.81, 2.33], [9.6, 9.31, 2.13], [1.94, 4.46, 9.71], [4.57, 2.34, 1.48], [7.23, 4.25, 1.1], [9.05, 6.92, 7.61], [7.03, 9.31, 5.28], [1.72, 9.74, 6.84], [10.18, 6.68, 0.03], [1.78, 0.46, 1.32], [8.71, 4.45, 4.57], [9.32, 3.71, 9.39], [7.14, 8.14, 10.71]], "O": [[0.67, 6.08, 1.66], [5.47, 0.32, 1.16], [3.42, 6.61, 1.75], [6.88, 0.64, 9.75], [0.08, 8.02, 3.34], [0.45, 10.47, 2.7], [1.02, 1.68, 4.91], [5.25, 9.12, 6.55], [0.44, 8.45, 0.69], [0.84, 2.09, 2.05], [0.05, 6.68, 6.48], [8.8, 0.52, 2.5], [8.33, 2.51, 0.07], [5.71, 9.18, 9.67], [6.11, 7.64, 4.5], [3.37, 0.73, 2.79], [8.33, 8.88, 3.69], [4.03, 3.12, 3.33], [8.27, 9.76, 0.56], [1.19, 6.31, 9.83], [8.96, 6.4, 4.41], [9.58, 3.36, 3.09], [0.33, 3.43, 10.49], [4.78, 1.21, 8.04], [6.56, 2.47, 1.9], [0.39, 9.31, 5.6], [2.85, 7.87, 6.86], [5.2, 2.49, 10.15], [2.42, 4.14, 1.04], [9.27, 1.5, 5.38], [6.61, 6.28, 0.88], [1.38, 4.25, 3.55], [3.29, 1.27, 0.23], [4.72, 5.46, 4.29], [4.97, 6.45, 6.96], [2.76, 9.34, 1.14], [8.71, 7.66, 9.5], [2.96, 3.59, 5.65], [3.39, 7.5, 9.86], [5.36, 3.83, 7.42], [5.89, 6.78, 9.32], [7.73, 5.65, 7.03], [2.43, 2.68, 8.76], [2.37, 6.33, 4.46], [10.61, 2.73, 8.18], [10.37, 3.97, 5.73], [3.4, 8.55, 3.67], [8.77, 7.48, 1.45], [0.92, 8.6, 8.51], [5.83, 10.34, 4.0], [3.27, 9.86, 8.83], [0.81, 0.63, 7.42], [6.89, 0.29, 6.37], [6.06, 8.45, 1.78], [5.03, 4.4, 1.3], [8.07, 2.62, 7.92], [9.85, 5.53, 8.91], [3.16, 0.05, 5.81], [3.94, 4.77, 9.55], [4.89, 1.84, 5.35], [9.26, 4.89, 0.66], [7.12, 3.4, 5.29], [8.59, 8.42, 6.33], [1.91, 5.15, 7.6], [7.42, 4.98, 2.99], [0.93, 0.2, 10.3], [7.13, 4.35, 9.62]], "Zr": [[7.33, 7.03, 2.94], [4.77, 0.24, 9.84]]}}, "density": {"method": "The volume that VASP's r²SCAN+rVV10 gave after the learned potential's quench.", "known_error": "It was 4% from the measured density (root mean square) in 45 oxide glasses and dense films.", "g_per_cm3": 8.29}, "thermal_conductivity": {"method": "Calculated by the harmonic theory of Allen and Feldman, in r²SCAN+rVV10 without spin, by our plane-wave PAW DFT code. That relaxed the cell's atoms again at its volume, to 0.003 eV/Å, and found its force constants by perturbation theory, at 500 eV and Γ. They were interpolated to 4×4×4 wavevectors, with the long-ranged forces of the Born charges. A mode's diffusivity sums its couplings to the others by the heat flux, and we gave that sum's delta function a Gaussian's standard deviation of 1.1 meV, which is four spacings of the lower half of the modes. The modes have Bose–Einstein statistics, and the structure is frozen at every temperature. Anharmonicity, the long free paths of sound waves, any electrons' heat and a film's interfaces are left out.", "known_error": "It usually reads low, and it failed its check on films. For about 55 bulk oxide glasses at room temperature, it gave a median 0.8 of the measured value, and 0.65 to 1.1 for eight in ten. About a quarter of those were measured as diffusivities, which we multiplied by our own heat capacities. For 19 oxide and nitride films the median was 0.8 too, but that range was 0.5 to 1.6, and it predicted the changes between one laboratory's films no better than assuming none. In–Zn and In–Ga–Zn oxides read 0.45 to 0.75, and no oxide of Hf or Zr could be checked. Other temperatures are nearly unchecked, and the cold values can be much lower still, as Si₃N₄'s was at 100 K.", "at_300_k_w_per_m_k": 0.85, "along_x_y_and_z_at_300_k_w_per_m_k": [0.841, 0.861, 0.847], "by_temperature_w_per_m_k": {"100 K": 0.41, "150 K": 0.571, "200 K": 0.695, "250 K": 0.785, "300 K": 0.85, "400 K": 0.931, "500 K": 0.976, "600 K": 1.0}}, "dielectric_response": {"method": "Perturbation theory in r²SCAN+rVV10 by our DFT code, on a shifted 2×2×2 mesh, with the ions' part from the harmonic modes at Γ. One soft mode can dominate that part in a cell.", "known_error": "These weren't themselves checked against measurements. In 356 oxide cells both constants were a median 2% above those of a method in VASP, whose static constant erred by about 25% against measured oxides. That one was 1.6 to 1.8 times too high for five of nine films with much La or Zr, and only 0.4 to 0.6 of the four highest measured constants, those of Nb₂O₅, SrTa₂O₆, LaLuO₃ and a bismuth borate.", "electronic_dielectric_constant": 4.2, "static_dielectric_constant": 17.8, "mean_born_charges_e": {"Ga": 3.23, "Hf": 4.92, "O": -2.39, "Zr": 4.84}}, "run_times": ["r²SCAN+rVV10 relaxation, perturbation theory with a field and Allen–Feldman sums in our DFT code (103 atoms): 1,064 s on 16 vCPUs (AMD EPYC)."]}